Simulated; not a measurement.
{"formula": "Cs2HgSe2", "space_group": "Pbam", "property": "relaxed structure and ground state", "method": {"name": "rev-vdW-DF2", "program": "VASP 6.6.1", "in_general": "The crystal is relaxed with density functional theory in VASP, a plane-wave PAW code, using rev-vdW-DF2, a nonlocal van der Waals functional, with spin. DFT starts from a learned potential's guess (PET-MAD or PET-OMat) where that lies near the starting structure, and from the starting structure too where the guess goes far. A few collinear magnetic orders are tried wherever a moment survives, and the relaxation keeps the starting symmetry unless such an order lowers it. All this is at 0 K, for perfectly ordered crystals, without zero-point energy, spin–orbit coupling or a Hubbard U. VASP gives the energies, forces and stresses, and our own optimiser moves the atoms and the cell, with the stress corrected for the finite cutoff."}, "structure": {"cell": {"a": 8.257, "b": 10.295, "c": 4.755}, "sites": [["Cs", "4g", 0.108, 0.3312, 0], ["Hg", "2b", 0, 0, 0.5], ["Se", "4h", 0.226, 0.5934, 0.5]], "relaxed_in": "rev-vdW-DF2", "starting_structure": "a measured one from the Crystallography Open Database", "before_relaxation": {"space_group": "Pbam", "cell": {"a": 8.185, "b": 10.33, "c": 4.711}, "sites": [["Cs", "4g", 0.1078, 0.3331, 0], ["Hg", "2b", 0, 0, 0.5], ["Se", "4h", 0.2302, 0.5944, 0.5]]}}, "values": {"volume_Å3_per_atom": 40.42, "density_g_per_cm3": 5.13, "formation_energy_eV_per_atom": -0.903, "band_gap_eV": 1.77, "least_direct_gap_eV": 1.79, "magnetic_order": "none"}, "measured": ["Measured at 100 K: a = 8.185 Å, b = 10.330 Å and c = 4.711 Å (Donsbach and Dehnen, Inorganic Chemistry Frontiers, 2016; COD 4349600). The relaxed volume is 1.5% larger. In the measured cell, the relaxed fractional coordinates put every atom within 0.04 Å of its measured place."], "notes_on_the_results": {"notes": ["Relaxed Cs₂HgSe₂: space group Pbam, 10 atoms in the primitive cell, 40.42 Å³ per atom, 5.13 g/cm³", "Neighbours: Cs has 6 Se (2 at 3.68, 2 at 3.72 and 2 at 3.73 Å) [distorted CsSe₆ trigonal prism]. Hg has 2 Se at 2.46 Å (180° apart). Se has 1 Hg at 2.46 Å and 6 Cs (2 at 3.68, 2 at 3.72 and 2 at 3.73 Å). The shortest Cs–Cs distance is 3.91 Å.", "Formation energy: −0.903 eV per atom, from bcc Cs (space group Im-3m), β-Hg (space group I4/mmm; rev-vdW-DF2 puts this form 18 meV per atom lower than α-Hg) and trigonal Se (space group P3_121).", "Magnetism: no moments survive from a start with parallel spins.", "Band gap (rev-vdW-DF2): 1.77 eV, indirect, from a point near k = (0.33, 0, 0) to Γ. At their nearest, the two edges' k-points lie 0.25 Å⁻¹ apart. The least direct gap is 1.79 eV, at Γ. Here k is in the reciprocal axes of the conventional cell."]}, "run_times": {"this_calculation": ["VASP, rev-vdW-DF2 single point (10 atoms, 12 k-points, spin-polarised, light settings): 3.9 min on 16 vCPUs (AMD EPYC).", "The learned potential PET-OMat, finite-difference Hessian to precondition DFT's relaxation, 2 runs (10 atoms): 7 to 11 s each on 4 vCPUs (AMD EPYC).", "VASP, rev-vdW-DF2 relaxation, 2 runs (10 atoms): 2.9 min (12 k-points, 5 steps) and 3.4 min (60 k-points, 3 steps) on 16 vCPUs (Intel Xeon).", "VASP, rev-vdW-DF2 single point with band energies (10 atoms, 45 k-points, bands at 73 k-points): 2.4 min on 16 vCPUs (Intel Xeon).", "Together these used 3.4 vCPU-hours."]}}